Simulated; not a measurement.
{"formula": "Cu2BrCl3", "space_group": "C2/m", "property": "magnetic ground state among collinear orders", "method": {"name": "r²SCAN+U+rVV10 (U = 3 eV on Cu)", "program": "dft", "known_error": "It can choose the wrong order, or give one to a crystal that really has none, and on three antiferromagnets of divalent Cu in our tests, r²SCAN with a U made the strongest coupling 1.3 to 1.9 times the measured one. Its competing phases and elements may have used any of our builds. Put on one zero, their energies agreed within 0.13 meV per atom in nine of ten, but about one magnetic run in fifty ended in another state."}, "notes": ["The moments are spins alone, and a site's is that within a sphere whose radius is about 0.4 of its atom's shortest bond.", "A label such as Cu1 counts that element's sites, in the structure's order.", "In our tests on five chlorides and bromides, the gap in r²SCAN with a U was up to 1.5 eV too narrow."], "caution": "Some of these results are doubtful; see the notes after them.", "values": {"magnetic_order": "antiferromagnetic", "kind_of_order_is_decided_in_this_method": true, "net_moment_μB_per_formula_unit": 0.0, "site_moments_μB": {"Cu1": [0.52, -0.52], "Cu2": [0.59, -0.59], "Br": [0.19, -0.19], "Cl1": [0.17, -0.17], "Cl2": [0.17, -0.17], "Cl3": [0.15, -0.15]}, "list_of_orders": [{"order": "spins opposed in none of the Cu1–Cu1 pairs at 3.36 Å, none at 3.73 Å, none of the Cu2–Cu2 pairs at 3.74 Å, none of the Cu1–Cu2 pairs at 3.83 Å and all at 6.00 Å", "energy_meV_per_magnetic_atom": -5.8}, {"order": "the ground state's order (spins opposed in none of the Cu1–Cu1 pairs at 3.36 Å, all at 3.73 Å, all of the Cu2–Cu2 pairs at 3.74 Å, all of the Cu1–Cu2 pairs at 3.83 Å and none at 6.00 Å)", "energy_meV_per_magnetic_atom": -5.7}, {"order": "spins opposed in none of the Cu1–Cu1 pairs at 3.36 Å, none at 3.73 Å, all of the Cu2–Cu2 pairs at 3.74 Å, none of the Cu1–Cu2 pairs at 3.83 Å and none at 6.00 Å", "energy_meV_per_magnetic_atom": -5.2}, {"order": "parallel spins", "energy_meV_per_magnetic_atom": 0}, {"order": "spins opposed in all of the Cu1–Cu1 pairs at 3.36 Å, half at 3.73 Å, half of the Cu2–Cu2 pairs at 3.74 Å, half of the Cu1–Cu2 pairs at 3.83 Å and half at 6.00 Å", "energy_meV_per_magnetic_atom": 10.2}]}, "structure": {"cell": {"a": 18.197, "b": 3.357, "c": 11.625, "beta": 131.85}, "sites": [["Cu", "4i", 0.1272, 0, 0.3723], ["Cu", "4i", 0.373, 0, 0.1191], ["Br", "4i", 0.4307, 0, 0.5559], ["Cl", "4i", 0.0712, 0, 0.9403], ["Cl", "4i", 0.182, 0, 0.8188], ["Cl", "4i", 0.3197, 0, 0.6899]], "relaxed_in": "r²SCAN+U+rVV10 (U = 3 eV on Cu)", "starting_structure": "a calculated one from the Alexandria database"}, "ground_state": {"method": "r²SCAN+U+rVV10", "program": "dft", "energy_above_hull_meV_per_atom": 8}, "notes_on_the_results": {"notes": ["By their coarse meshes of k-points, the list's energies can be several meV off.", "Spins are parallel out to 3.36 Å, and opposed in all of the Cu1–Cu1 pairs at 3.73 Å and in all of the Cu2–Cu2 pairs at 3.74 Å. The spins form alternating (100) layers, 3.4 Å apart.", "This is the lowest state found from 32 collinear starts. The list's distances and energies, per Cu, are from rougher runs with fewer k-points, on the structure relaxed from parallel spins. With the two compared states relaxed and with the full k-points, this state lies 7.3 meV per Cu below parallel spins. The order that is lowest in the list has no final run to set against this one, so the pattern of the opposed spins is in doubt. The list leaves out further states, from −5.2 up.", "The electrons with a U may settle in several states, and this is the lowest that a search found in this cell."]}}